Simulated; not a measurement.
{"formula": "K3BP2", "space_group": "C2/c", "property": "orbital make-up of the electronic states", "method": {"name": "r²SCAN+rVV10, with Löwdin's projections of the states", "program": "our DFT code", "known_error": "In our tests on 61 crystals, our DFT code and VASP agreed within 0.05 eV on a centre and 1 point on a share nine times in ten, but another choice of orbitals often changes a share by 10 to 60% of itself, and typically moves a centre by 0.1 eV, or by 0.3 for an early metal's d and 0.7 for a metal's p."}, "notes": ["Our DFT code projects the states on free atoms' orbitals, made orthogonal by Löwdin's method, and our own script averages over energy, so counts and shares are approximate.", "A shell's centre is the mean energy of the middle 80% of its filled states, over all its element's atoms, and its marks are the means around their 10% and 90% points. Its count includes its share of the bonds, so a formally empty shell has one too.", "Energies are from the valence-band top, and states are counted down to −17 eV. A shell may have gaps between its marks, so its centre is a mean and needn't be a level. Weight in a distant band can pull a mark far out, and the centre too.", "The shares of the highest filled and the lowest empty state are means over any states that are degenerate with them. Those within 0.3 eV can differ, since a flatter band nearby can outweigh that state.", "The remaining notes are on the crystal's structure and ground state.", "The gap in r²SCAN+rVV10 is typically 20 to 30% too narrow, by our tests."], "caution": "Some of these results are doubtful; see the notes after them.", "structure": {"cell": {"a": 9.245, "b": 8.787, "c": 8.996, "beta": 111.52}, "sites": [["K", "4e", 0, 0.152, 0.25], ["K", "8f", 0.2049, 0.4492, 0.9829], ["B", "4e", 0, 0.7826, 0.25], ["P", "8f", 0.1279, 0.2217, 0.6443]], "relaxed_in": "r²SCAN+rVV10", "starting_structure": "a measured one from the Crystallography Open Database"}, "values": {"filled_shells": {"K 3p": {"electrons_per_atom": 6.0, "centre_eV": -14.32, "lower_mark_eV": -14.6, "upper_mark_eV": -14.2}, "B 2p": {"electrons_per_atom": 2.6, "centre_eV": null, "lower_mark_eV": null, "upper_mark_eV": -2.0}, "P 3p": {"electrons_per_atom": 4.2, "centre_eV": -1.65, "lower_mark_eV": -4.0, "upper_mark_eV": -0.3}}, "shares_within_0.3_eV_of_the_valence_band_top_percent": {"P 3p": 94, "B 2p": 1, "the rest": 5}, "shares_within_0.3_eV_of_the_conduction_band_bottom_percent": {"B 2p": 31, "P 3p": 11, "the rest": 58}, "shares_of_the_highest_filled_state_percent": {"P 3p": 97, "the rest": 3}, "shares_of_the_lowest_empty_state_percent": {"B 2p": 36, "P 3p": 9, "the rest": 54}}, "ground_state": {"method": "r²SCAN+rVV10", "program": "our DFT code", "energy_above_hull_meV_per_atom": 0, "magnetic_order": "none"}, "notes_on_the_results": {"notes": ["Part of B 2p lies far down, among the s bands, which pull its lower mark down to −9.6 eV, and can pull its centre too, which comes out at −3.88 eV, so neither is given as a value.", "The highest energy at which K 3p holds most of the states is −14.08 eV, and the next band begins 3.15 eV above that.", "The rest of the states lies in shells that aren't named, such as most elements' outer s, or in no orbital, as between the atoms. At the conduction-band bottom it is so large that the named shells are a poor description. Most metals' empty p shells aren't projected on, so their neighbours' counts and shares take in part of that weight."]}, "run_times": {"this_property": ["Our DFT code, r²SCAN+rVV10 single point with density of states (12 atoms, 48 k-points, 567-point k-mesh for the density of states): 20 s on 16 vCPUs (AMD EPYC)."]}}